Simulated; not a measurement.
{"formula": "YSi3", "space_group": "I4/mmm", "property": "orbital make-up of the electronic states", "method": {"name": "r²SCAN, with Löwdin's projections of the states", "program": "our DFT code", "known_error": "In our tests on 61 crystals, our DFT code and VASP agreed within 0.05 eV on a centre and 1 point on a share nine times in ten, but another choice of orbitals often changes a share by 10 to 60% of itself, and typically moves a centre by 0.1 eV, or by 0.3 for an early metal's d and 0.7 for a metal's p."}, "notes": ["Our DFT code projects the states on free atoms' orbitals, made orthogonal by Löwdin's method, and our own script averages over energy, so counts and shares are approximate.", "A shell's centre is the mean energy of the middle 80% of its filled states, over all its element's atoms, and its marks are the means around their 10% and 90% points. Its count includes its share of the bonds, so a formally empty shell has one too.", "Energies are from the Fermi level, and states are counted down to −17 eV. A shell may have gaps between its marks, so its centre is a mean and needn't be a level. Weight in a distant band can pull a mark far out, and the centre too.", "Densities of states are of both spins, and are converged to about 5%, except beside narrow peaks and in dips. Those at the Fermi level are averaged over about 0.1 eV, so beside a steep edge they take in its tail.", "The rest of the states lies in shells that aren't named, such as most elements' outer s, or in no orbital, as between the atoms. Most metals' empty p shells aren't projected on, so their neighbours' counts and shares take in part of that weight.", "The d shell of Y is wide enough to take in part of the neighbours' states, so its weight in the filled states and at the Fermi level can be too high.", "The remaining notes are on the crystal's structure and ground state.", "A real form can lie above another if it is made at high pressure or temperature. DFT can also misrank two forms, as r²SCAN puts rutile above anatase, and hcp Co above bcc."], "caution": "The crystal's structure or ground state is in some doubt; see the notes after the results.", "structure": {"cell": {"a": 7.212, "c": 10.865}, "sites": [["Y", "4d", 0, 0.5, 0.25], ["Y", "4e", 0, 0, 0.1707], ["Si", "8i", 0.3287, 0, 0], ["Si", "16m", 0.187, 0.187, 0.3896]], "relaxed_in": "r²SCAN", "starting_structure": "a calculated one from the Materials Project"}, "values": {"filled_shells": {"Y 4d": {"electrons_per_atom": 2.3, "centre_eV": -3.45, "lower_mark_eV": -8.5, "upper_mark_eV": -0.7}, "Si 3p": {"electrons_per_atom": 2.7, "centre_eV": -4.34, "lower_mark_eV": -9.6, "upper_mark_eV": -1.3}}, "states_at_the_fermi_level_per_eV_per_atom": 0.34, "mean_states_per_eV_per_atom_in_ranges_from_the_fermi_level": {"−1.5 to 0 eV": 0.29, "−0.3 to 0 eV": 0.29, "0 to 0.3 eV": 0.45, "0 to 1.5 eV": 0.47}, "shares_at_the_fermi_level_percent": {"Si 3p": 48, "Y 4d": 31, "the rest": 21}, "states_at_the_fermi_level_per_eV_per_atom_of_its_element": {"Y 4d": 0.42, "Si 3p": 0.21}}, "ground_state": {"method": "r²SCAN", "program": "our DFT code", "energy_above_hull_meV_per_atom": 161, "magnetic_order": "none"}, "notes_on_the_results": {"notes": ["Within 1.5 eV of the Fermi level the density of states, per eV and atom and averaged over about 0.1 eV, is highest (0.57) at +1.10 eV. Within 1.5 eV of the Fermi level it is lowest (0.18) at −1.30 eV.", "The remaining notes are on the crystal's structure and ground state.", "Another structure of this formula, one built by analogy with a form of YGe₃, in space group Cmcm, lies 19 meV per atom below the crystal."]}, "run_times": {"this_property": ["Our DFT code, r²SCAN single point with density of states (16 atoms, 7×7×7 k-mesh, 12×12×12 k-mesh for the density of states): 29 s on 16 vCPUs (Intel Xeon)."]}}